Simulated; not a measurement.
{"formula": "LaPd5Sn2", "space_group": "Immm", "property": "orbital make-up of the electronic states", "method": {"name": "r²SCAN, with Löwdin's projections of the states", "program": "our DFT code", "known_error": "In our tests on 61 crystals, our DFT code and VASP agreed within 0.05 eV on a centre and 1 point on a share nine times in ten, but another choice of orbitals often changes a share by 10 to 60% of itself, and typically moves a centre by 0.1 eV, or by 0.3 for an early metal's d and 0.7 for a metal's p."}, "notes": ["Our DFT code projects the states on free atoms' orbitals, made orthogonal by Löwdin's method, and our own script averages over energy, so counts and shares are approximate.", "A shell's centre is the mean energy of the middle 80% of its filled states, over all its element's atoms, and its marks are the means around their 10% and 90% points. Its count includes its share of the bonds, so a formally empty shell has one too.", "Energies are from the Fermi level, and states are counted down to −12 eV, or −17 for La 5d, Sn 5s and Sn 5p. A shell may have gaps between its marks, so its centre is a mean and needn't be a level. Weight in a distant band can pull a mark far out, and the centre too.", "Densities of states are of both spins, and are converged to about 5%, except beside narrow peaks and in dips. Those at the Fermi level are averaged over about 0.1 eV, so beside a steep edge they take in its tail.", "The rest of the states lies in shells that aren't named, such as most elements' outer s, or in no orbital, as between the atoms. Most metals' empty p shells aren't projected on, so their neighbours' counts and shares take in part of that weight.", "The d shell of La is wide enough to take in part of the neighbours' states, so its weight in the filled states and at the Fermi level can be too high.", "The f shell of La is empty in the free atom, so its count is mixed in from other states, and its weight in the filled states and at the Fermi level depends much on the projection.", "These states are calculated without spin–orbit coupling, which would split Sn 5p."], "caution": "The crystal's structure or ground state is in some doubt; see the notes after the results.", "structure": {"cell": {"a": 4.044, "b": 7.203, "c": 10.88}, "sites": [["La", "2a", 0, 0, 0], ["Pd", "2d", 0.5, 0, 0.5], ["Pd", "8l", 0, 0.1954, 0.3706], ["Sn", "4j", 0.5, 0, 0.2578]], "relaxed_in": "r²SCAN", "starting_structure": "a calculated one from the Alexandria database"}, "values": {"filled_shells": {"La 5d": {"electrons_per_atom": 1.9, "centre_eV": -2.4, "lower_mark_eV": -5.7, "upper_mark_eV": -0.3}, "La 4f": {"electrons_per_atom": 0.2, "centre_eV": -1.99, "lower_mark_eV": -4.2, "upper_mark_eV": -0.2}, "Pd 4d": {"electrons_per_atom": 9.3, "centre_eV": -3.04, "lower_mark_eV": -4.6, "upper_mark_eV": -1.5}, "Sn 5s": {"electrons_per_atom": 1.4, "centre_eV": -7.87, "lower_mark_eV": -9.2, "upper_mark_eV": -2.1}, "Sn 5p": {"electrons_per_atom": 2.6, "centre_eV": -3.36, "lower_mark_eV": -5.2, "upper_mark_eV": -0.4}}, "states_at_the_fermi_level_per_eV_per_atom": 0.6, "mean_states_per_eV_per_atom_in_ranges_from_the_fermi_level": {"−1.5 to 0 eV": 0.56, "−0.3 to 0 eV": 0.56, "0 to 0.3 eV": 0.47, "0 to 1.5 eV": 0.5}, "shares_at_the_fermi_level_percent": {"Pd 4d": 40, "Sn 5p": 27, "La 5d": 14, "Sn 5s": 2, "La 4f": 2, "the rest": 14}, "states_at_the_fermi_level_per_eV_per_atom_of_its_element": {"La 5d": 0.69, "La 4f": 0.088, "Pd 4d": 0.38, "Sn 5s": 0.054, "Sn 5p": 0.66}}, "ground_state": {"method": "r²SCAN", "program": "our DFT code", "energy_above_hull_meV_per_atom": 104, "magnetic_order": "none"}, "notes_on_the_results": {"notes": ["Within 1.5 eV of the Fermi level the density of states, per eV and atom and averaged over about 0.1 eV, is highest (1.34) at the lower end of that range. Within 1.5 eV of the Fermi level it is lowest (0.36) at −0.95 eV.", "The remaining notes are on the crystal's structure and ground state.", "Started from a learned potential's guess instead, DFT relaxes the crystal into another form, with space group Immm and 19.74 Å³ per atom, which is 25 meV per atom lower, and which the energy above the hull doesn't count."]}, "run_times": {"this_property": ["Our DFT code, r²SCAN single point with density of states (8 atoms, 10×10×10 k-mesh, 19×19×19 k-mesh for the density of states): 2.1 min on 16 vCPUs (Intel Xeon)."]}}